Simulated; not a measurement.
{"what": "the Si 2p and O 1s XPS lines at a defect", "defect": "a vacancy of O", "place": "2.5 Å into the amorphous SiO₂ from interface 2, the C face, (000-1), of 4H-SiC under SiO₂", "stack": "SiO₂ on the polar faces of 4H-SiC", "series": ["XPS lines: the O vacancy in a stack of SiO₂ on the polar faces of 4H-SiC, by its depth at interface 2, the C face, (000-1), of 4H-SiC under SiO₂"], "model": "The clean cell has 282 atoms and is 11.1 × 11.1 Å in the plane. It repeats 15 Å of 4H-SiC and 11 Å of amorphous SiO₂, with no vacuum. In the plane the 4H-SiC has r²SCAN's lattice constant (a = 3.078 Å). The film is one small, fully bonded network of about 2.2 g/cm³, which stands in for the glass. Interface 1 has 11 Si–O bonds to the film, with one C adatom on three Si. Interface 2 has eight C–Si and three C–O bonds to the film. The cell is one of 48 networks that were annealed by switching bonds under a model of springs, with eight H atoms on chosen sorts of site. The learned potential PET-MAD relaxed the lowest, and r²SCAN chose among eight for a low energy, a clean gap, a small field in the channel and a usual density. The cell was aged until 47 anneals and pushes with PET-MAD proposed nothing that r²SCAN put 0.01 eV lower. r²SCAN then relaxed its atoms and its period. A real interface has many local structures, and this is only one.", "method": "XPS binding energies by ΔSCF in VASP 6.6.1, with plane waves to 420 eV and PAW potentials, in the screened hybrid HSE06, the meta-GGA r²SCAN and the GGA PBEsol, each self-consistent. A binding energy is the total energy with one core electron taken from one atom, less the ground state's, with the atoms held. The valence electrons relax about the hole. The hole is spherical and has no spin, and the other core electrons are frozen, so there are no multiplets, spin–orbit splittings, satellites or widths. The structures were relaxed beforehand in our DFT code's HSE06. The runs have the one k-point (¼, ¼, ¼). The electron leaves the cell, and the hole's periodic images are removed by this study's own solution of Komsa and Pasquarello's model, with the layers' calculated optical permittivities. That leaves a lone hole at its nearest interface, with the thick layer on each side going on for ever, and with any layer of under 8.5 Å between them as it is. No layer has free carriers. The defect has the lowest form that a search found near its site, from starts that were built by rule or proposed by learned potentials. It's named as it was built, and its bonds show what it became. Only a few of the added and near atoms have a hole. Most near ones were picked for a bond to an added atom or for the largest change of their potential in our DFT code, so they aren't typical. Each charge has the spin that a search for lower electronic states found in our DFT code, and keeps it with the hole. Of the charges that stayed at the defect, those given are up to three that HSE06 has lowest as the Fermi level crosses the gap of 4H-SiC, with the one at its top, and the neutral one of a bare O vacancy. None under −4 was tried, and those over +4 only for some impurities and added protons. The defect's own images are removed by that model too, with static permittivities, and its cell is lined up with the clean stack at the far atoms. The PAW files are C, H, O and Si_GW. VASP's warning from BRMIX comes once, as a charged cell's run starts from neutral atoms' densities, and is harmless there. Where mixing didn't settle, a run went on by direct minimisation, and any error from FEXCP is that first try's.", "known_errors": "Against measurements, this study's HSE06 values (r²SCAN's at metals) were off on average by 0.32 eV (28.4%) in 55 shifts of atoms at interfaces or defects (with the right sign in 50 of the 51 of 0.3 eV or more), 0.33 eV (12.1%) in 16 shifts between layers (with the right sign in 16 of the 16 of 0.3 eV or more) and 0.42 eV (42% of a typical shift of 1 eV) in 38 lines counted from another element's or from a metal's Fermi level. Our marks are 25% with nine right signs in ten for each of the first two groups, and 0.5 eV for the third. By those, the first misses. Without GeO₂'s values, whose miss led us to change Ge's PAW file, the first group was 0.29 eV (26.6%) off, and the first misses. 49 more measured values have no calculated one. A measured peak's assignment to a bonding is itself often inferred, and some were measured on another shell, as Ga's and Ge's 3d. Of the shifts in the first two groups, Si's 36 were 0.20 eV (10.8%) off; O's 12 were 0.50 eV (32.1%) off. As a test of the frozen core, HSE06's shifts between gas molecules were set against all-electron ΔSCF in PySCF: Si 2p was, on average over 5 shifts, 0.26 eV (12%) too large; O 1s was, on average over 15 shifts, 0.02 eV (1%) off. In r²SCAN, a cell of twice the area moved six shifts in three clean stacks by up to 0.04 eV (4% of a shift of 1 eV), and a 4 × 4 mesh of k-points by up to 0.01. A shift between two layers includes this model's interface dipole. Its error can only be judged from the band offsets, which have the functional's own error too. In our DFT code's HSE06 its barrier for holes from 4H-SiC into amorphous SiO₂, at its (0001) face, is 0.64 eV (23%) under the median of 4 laboratories' measurements, which span 1.1 eV. Over this study's defects the size checks average 0.02, 0.03 and 0.07 eV at charges 0, ±1 and ±2 (about 9, 3 and 6% of the initial-state changes), though far-reaching forms have none. At ±3 and ±4, where few have one, the correction for the defect's images averages 0.4 eV (25%). No higher charge has one, so those are the least sure. ", "notes": ["With the defect in charge +2, Si212 lies 1.4 Å from its own site in the clean stack.", "No value is given where a run didn't converge or gave no result. That is so in HSE06 for Si195 in charge +2.", "No value is given where the hole pulls an empty level under the filled ones, and draws electrons into it, which sudden photoemission need not do. That is so in r²SCAN and PBEsol for Si195 in charge +2.", "A hole and its periodic images can pull an empty level under the filled ones, and the lowest state then has electrons in that level, which sudden photoemission need not put there. Where that happened or was likely, or the run didn't settle, the value is instead that of the state which direct minimisation reaches from the ground state's orbitals, with no empty bands, of which VASP warns. That is so in PBEsol for Si212 in charge +2."], "conventions": "A shift is positive where the binding energy is higher, and counts from a layer's mean line in the clean stack: Si 2p from that of the 4H-SiC and O 1s from that of the amorphous SiO₂. A mean line is that of the layer's regular inner atoms, with their mean initial state and the mean screening of up to three of them. A shift's initial-state part is that of the core's Kohn–Sham level in the ground state, and its final-state part is the rest, which comes from how the hole is screened. Each binding energy is calculated as a difference from the same line in a gas, and put on an absolute scale by the measured Si 2p at 107.3 eV in SiH₄ (as given in Ozaki, arXiv:1607.05544, 2016) and O 1s at 539.9 eV in H₂O (as given in Huang, J. Chem. Theory Comput., 20, 7990, 2024). A shift uses no measured value. The valence edge of 4H-SiC is its bulk's, at the layer's middle in the clean stack, in each functional's own bands, and a crystal's includes spin–orbit coupling. Its distance from this cell's last filled level is our DFT code's, with r²SCAN's for PBEsol. A measurement from the Fermi level is higher by that level's height over the edge. An IAO charge is an atom's charge in our DFT code's intrinsic atomic orbitals, in HSE06, without the hole. Atoms keep their numbers in the clean stack. A depth counts from the plane that divides two layers, which an interface's own atoms can lie on either side of. Interface 1 is the Si face, (0001), of 4H-SiC under SiO₂. Interface 2 is the C face, (000-1), of 4H-SiC under SiO₂. Added atoms follow the last. A change is an atom's binding energy with the defect, less its own in the clean stack. Places in Å count from the defect's centre, with z across the layers. A size check is what a cell of twice the area, relaxed again, would add to a line's initial-state part, going by the potential at that atom in our DFT code's HSE06. The values don't include it.", "mean_lines_of_the_clean_stack": [{"line": "Si 2p", "layer": "4H-SiC", "inner_atoms": 60, "of_which_a_hole_counts_in_the_mean": 1, "shift_eV": "the zero", "Si 2p binding energy from the valence edge of 4H-SiC, eV": {"HSE06": 99.22, "r²SCAN": 99.57, "PBEsol": 99.78}, "standard_deviation_of_their_initial_state_shifts_in_PBEsol_eV": 0.14, "slope_of_the_layer's_initial_state_shifts_along_z_in_PBEsol_eV_per_nm": -0.16, "part of the line that is screening by the other layers, in the continuum model, eV": 0.04}, {"line": "Si 2p", "layer": "amorphous SiO₂", "inner_atoms": 13, "of_which_a_hole_counts_in_the_mean": 3, "shift_eV": {"HSE06": 2.51, "r²SCAN": 2.57, "PBEsol": 2.38}, "Si 2p binding energy from the valence edge of 4H-SiC, eV": {"HSE06": 101.73, "r²SCAN": 102.15, "PBEsol": 102.16}, "standard_deviation_of_their_initial_state_shifts_in_PBEsol_eV": 0.21, "slope_of_the_layer's_initial_state_shifts_along_z_in_PBEsol_eV_per_nm": 0.25, "part of the line that is screening by the other layers, in the continuum model, eV": -0.19}, {"line": "O 1s", "layer": "amorphous SiO₂", "inner_atoms": 29, "of_which_a_hole_counts_in_the_mean": 3, "shift_eV": "the zero", "O 1s binding energy from the valence edge of 4H-SiC, eV": {"HSE06": 530.75, "r²SCAN": 531.24, "PBEsol": 531.48}, "standard_deviation_of_their_initial_state_shifts_in_PBEsol_eV": 0.14, "slope_of_the_layer's_initial_state_shifts_along_z_in_PBEsol_eV_per_nm": 0.25, "part of the line that is screening by the other layers, in the continuum model, eV": -0.17}], "the_same_atoms_in_the_clean_stack": [{"atom": "Si195", "place": "1.4 Å into the amorphous SiO₂ from interface 2", "bonds_angstrom": {"O255": 1.583, "O275": 1.623, "O249": 1.645, "C7": 1.937}, "iao_charge": 1.65, "Si 2p shift, eV": {"HSE06": 1.87, "r²SCAN": 1.9, "PBEsol": 1.77}, "parts_of_PBEsol's_shift_eV": {"initial_state": 0.87, "final_state": 0.9}}, {"atom": "Si212", "place": "3.8 Å into the amorphous SiO₂ from interface 2", "bonds_angstrom": {"O275": 1.618, "O231": 1.623, "O259": 1.626, "O260": 1.641}, "iao_charge": 1.83, "Si 2p shift, eV": {"HSE06": 2.55, "r²SCAN": 2.61, "PBEsol": 2.41}, "parts_of_PBEsol's_shift_eV": {"initial_state": 0.98, "final_state": 1.43}}, {"atom": "O270", "place": "5.3 Å into the amorphous SiO₂ from interface 2", "bonds_angstrom": {"Si203": 1.609, "Si216": 1.621}, "bond_angles_degrees": [137], "iao_charge": -0.92, "O 1s shift, eV": {"HSE06": -0.05, "r²SCAN": -0.05, "PBEsol": -0.05}, "parts_of_PBEsol's_shift_eV": {"initial_state": -0.06, "final_state": 0.01}}], "with_the_defect": [{"charge": "+2", "net_spin_moment_mu_B": 0, "Fermi levels at which our DFT code's HSE06 has it lowest of the charges that stayed at the defect, in eV over the valence edge of 4H-SiC where that layer comes nearest, in a gap of 3.13 eV": [0.0, 0.43], "place": "2.5 Å into the amorphous SiO₂ from interface 2", "new_bonds_angstrom": {"Si212–O270": 1.81}, "atoms_with_a_hole": [{"atom": "Si195", "which": "2.1 Å from the defect's centre", "place": "1.0 Å into the amorphous SiO₂ from interface 2", "bonds_angstrom": {"O255": 1.563, "O249": 1.593, "C7": 1.792}, "bond_angles_degrees": [111, 121, 128], "iao_charge": 1.63, "size_check_eV": 0.04}, {"atom": "Si212", "which": "3.0 Å from the defect's centre", "place": "4.8 Å into the amorphous SiO₂ from interface 2", "bonds_angstrom": {"O231": 1.563, "O259": 1.591, "O260": 1.643, "O270": 1.813}, "iao_charge": 1.83, "Si 2p shift, eV": {"HSE06": 4.67, "r²SCAN": 4.67, "PBEsol": 4.38}, "parts_of_PBEsol's_shift_eV": {"initial_state": 2.91, "final_state": 1.47}, "change_eV": {"HSE06": 2.12, "r²SCAN": 2.06, "PBEsol": 1.97}, "parts_of_PBEsol's_change_eV": {"initial_state": 1.93, "final_state": 0.04}, "size_check_eV": 0.11}, {"atom": "O270", "which": "4.7 Å from the defect's centre", "place": "5.6 Å into the amorphous SiO₂ from interface 2", "bonds_angstrom": {"Si203": 1.737, "Si216": 1.792, "Si212": 1.813}, "bond_angles_degrees": [83, 123, 153], "iao_charge": -0.85, "O 1s shift, eV": {"HSE06": 2.98, "r²SCAN": 2.94, "PBEsol": 2.79}, "parts_of_PBEsol's_shift_eV": {"initial_state": 3.17, "final_state": -0.38}, "change_eV": {"HSE06": 3.04, "r²SCAN": 2.99, "PBEsol": 2.84}, "parts_of_PBEsol's_change_eV": {"initial_state": 3.22, "final_state": -0.38}, "size_check_eV": 0.14}], "near_atoms_angstrom": {"Si195": [1.47, -0.4, 1.51], "O255": [1.23, -1.69, 0.67], "O273": [-1.28, 2.28, 0.41], "O249": [2.6, 0.5, 0.83], "O260": [-2.22, -1.3, -1.25], "Si212": [-1.89, -0.11, -2.34], "O231": [-1.78, 1.41, -1.99], "O228": [1.39, 2.64, 0.77], "O256": [-2.63, 0.23, 1.81], "C7": [0.75, -0.21, 3.13], "Si209": [-0.1, 3.03, 1.26], "O259": [-0.64, -0.61, -3.19], "Si208": [-2.42, 2.23, -0.73], "H187": [-1.52, -2.45, 2.17], "Si196": [2.8, 2.07, 1.35], "Si213": [1.45, -3.24, 1.21], "Si20": [-0.61, 1.02, 3.72], "O270": [-3.44, -0.64, -3.12]}, "PBEsol's initial-state changes of the near atoms' lines, with no hole, eV": {"Si195 2p": 1.86, "O255 1s": 2.17, "O273 1s": 1.2, "O249 1s": 1.9, "O260 1s": 1.59, "Si212 2p": 1.93, "O231 1s": 1.99, "O228 1s": 0.97, "O256 1s": 0.82, "C7 1s": 1.27, "Si209 2p": 0.9, "O259 1s": 1.42, "Si208 2p": 1.24, "Si196 2p": 1.12, "Si213 2p": 1.27, "Si20 2p": 0.86}}, {"charge": "0", "net_spin_moment_mu_B": 0, "Fermi levels at which our DFT code's HSE06 has it lowest of the charges that stayed at the defect, in eV over the valence edge of 4H-SiC where that layer comes nearest, in a gap of 3.13 eV": [0.44, 3.13], "place": "2.5 Å into the amorphous SiO₂ from interface 2", "new_bonds_angstrom": {"Si195–Si212": 2.63}, "atoms_with_a_hole": [{"atom": "Si195", "which": "1.4 Å from the defect's centre", "place": "1.5 Å into the amorphous SiO₂ from interface 2", "bonds_angstrom": {"O255": 1.595, "O249": 1.669, "C7": 2.023, "Si212": 2.631}, "iao_charge": 1.17, "Si 2p shift, eV": {"HSE06": 1.48, "r²SCAN": 1.44, "PBEsol": 1.4}, "parts_of_PBEsol's_shift_eV": {"initial_state": 0.98, "final_state": 0.42}, "change_eV": {"HSE06": -0.4, "r²SCAN": -0.46, "PBEsol": -0.37}, "parts_of_PBEsol's_change_eV": {"initial_state": 0.12, "final_state": -0.49}, "size_check_eV": 0.0}, {"atom": "Si212", "which": "1.3 Å from the defect's centre", "place": "3.6 Å into the amorphous SiO₂ from interface 2", "bonds_angstrom": {"O231": 1.638, "O259": 1.648, "O260": 1.666, "Si195": 2.631}, "iao_charge": 1.4, "Si 2p shift, eV": {"HSE06": 1.7, "r²SCAN": 1.71, "PBEsol": 1.6}, "parts_of_PBEsol's_shift_eV": {"initial_state": 0.98, "final_state": 0.62}, "change_eV": {"HSE06": -0.85, "r²SCAN": -0.9, "PBEsol": -0.81}, "parts_of_PBEsol's_change_eV": {"initial_state": 0.0, "final_state": -0.81}, "size_check_eV": 0.01}, {"atom": "O270", "which": "4.7 Å from the defect's centre", "place": "5.3 Å into the amorphous SiO₂ from interface 2", "bonds_angstrom": {"Si203": 1.615, "Si216": 1.628}, "bond_angles_degrees": [137], "iao_charge": -0.92, "O 1s shift, eV": {"HSE06": -0.09, "r²SCAN": -0.09, "PBEsol": -0.09}, "parts_of_PBEsol's_shift_eV": {"initial_state": -0.03, "final_state": -0.06}, "change_eV": {"HSE06": -0.04, "r²SCAN": -0.04, "PBEsol": -0.04}, "parts_of_PBEsol's_change_eV": {"initial_state": 0.03, "final_state": -0.07}, "size_check_eV": 0.0}], "near_atoms_angstrom": {"Si212": [-0.68, -0.31, -1.12], "Si195": [0.95, -0.29, 0.94], "O231": [-1.29, 1.15, -1.57], "O255": [1.39, -1.79, 0.63], "O260": [-2.01, -1.29, -0.91], "O249": [2.41, 0.5, 0.73], "O259": [0.05, -0.87, -2.49], "O273": [-1.43, 2.37, 0.64], "C7": [0.65, -0.23, 2.94], "O228": [1.35, 2.7, 0.76], "Si208": [-2.29, 2.08, -0.71], "O256": [-2.65, 0.15, 1.8], "Si209": [-0.13, 3.07, 1.3], "Si196": [2.72, 2.0, 1.29], "H187": [-1.59, -2.49, 2.15], "Si213": [1.5, -3.27, 1.21], "Si20": [-0.63, 0.98, 3.66], "O270": [-3.77, -0.63, -2.79]}, "PBEsol's initial-state changes of the near atoms' lines, with no hole, eV": {"Si212 2p": 0.0, "Si195 2p": 0.12, "O231 1s": 0.08, "O255 1s": 0.14, "O260 1s": 0.02, "O249 1s": 0.09, "O259 1s": -0.07, "O273 1s": 0.06, "C7 1s": 0.08, "O228 1s": 0.01, "Si208 2p": 0.06, "O256 1s": 0.07, "Si209 2p": -0.08, "Si196 2p": 0.09, "Si213 2p": 0.1, "Si20 2p": -0.05}}], "agreement_of_the_functionals_on_the_changes": {"margin": 0.1, "all methods": {"on_each_atom's_sign": {"agree": 4, "disagree": 0, "too_close_to_tell": 1}, "on_each_pair's_order": {"agree": 10, "disagree": 0}}, "r²SCAN against HSE06": {"on_each_atom's_sign": {"agree": 4, "disagree": 0, "too_close_to_tell": 1}, "on_each_pair's_order": {"agree": 10, "disagree": 0}, "mean_difference": -0.044, "mean_absolute_difference_as_percent_of_the_mean_size": 3.4, "mean_absolute_difference_in_changes_between_atoms_as_percent_of_their_mean_size": 1.3}, "PBEsol against HSE06": {"on_each_atom's_sign": {"agree": 4, "disagree": 0, "too_close_to_tell": 1}, "on_each_pair's_order": {"agree": 10, "disagree": 0}, "mean_difference": -0.056, "mean_absolute_difference_as_percent_of_the_mean_size": 6.5, "mean_absolute_difference_in_changes_between_atoms_as_percent_of_their_mean_size": 6.4}}, "median minutes for one hole on 32 CPUs, with each functional starting from the last one's orbitals": {"PBEsol": 3.0, "r²SCAN": 3.7, "HSE06": 18.4}, "run_times": ["single points of the ground state in VASP, in PBEsol, then r²SCAN, then HSE06, 3 runs (281 to 282 atoms): 1,246 to 2,096 s each on 32 vCPUs (AMD EPYC, Intel Xeon).", "single points with a core hole in VASP, in PBEsol, then r²SCAN, then HSE06, 16 runs (281 to 282 atoms): 1,080 to 4,675 s each on 32 vCPUs (AMD EPYC, Intel Xeon).", "single points with a core hole in VASP, in PBEsol, then r²SCAN (281 atoms): 1,568 s on 32 vCPUs (Intel Xeon).", "single points with a core hole and no empty bands in VASP, from PBEsol's ground state, in PBEsol (281 atoms): 220 s on 32 vCPUs (Intel Xeon)."]}